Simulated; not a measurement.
{"formula": "MnZnSn4", "space_group": "I4/mcm", "property": "orbital make-up of the electronic states", "method": {"name": "r²SCAN, with Löwdin's projections of the states", "program": "our DFT code", "known_error": "In our tests on 61 crystals, our DFT code and VASP agreed within 0.05 eV on a centre and 1 point on a share nine times in ten, but another choice of orbitals often changes a share by 10 to 60% of itself, and typically moves a centre by 0.1 eV, or by 0.3 for an early metal's d and 0.7 for a metal's p."}, "notes": ["Our DFT code projects the states on free atoms' orbitals, made orthogonal by Löwdin's method, and our own script averages over energy, so counts and shares are approximate.", "A shell's centre is the mean energy of the middle 80% of its filled states, over all its element's atoms, and its marks are the means around their 10% and 90% points. Its count includes its share of the bonds, so a formally empty shell has one too.", "In our tests against measurement (in arXiv:1505.05245 and arXiv:2007.11150), r²SCAN put the d states of Zn and Cd 1.6 to 3.2 eV too high.", "Energies are from the Fermi level, and states are counted down to −12 eV, or −17 for Zn 3d, Sn 5s and Sn 5p. A shell may have gaps between its marks, so its centre is a mean and needn't be a level. Weight in a distant band can pull a mark far out, and the centre too.", "Densities of states are of both spins, and are converged to about 5%, except beside narrow peaks and in dips. Those at the Fermi level are averaged over about 0.1 eV, so beside a steep edge they take in its tail.", "The rest of the states lies in shells that aren't named, such as most elements' outer s, or in no orbital, as between the atoms. Most metals' empty p shells aren't projected on, so their neighbours' counts and shares take in part of that weight.", "These states are calculated without spin–orbit coupling, which would split Sn 5p.", "The remaining notes are on the crystal's structure and ground state.", "r²SCAN puts grey tin, the reference for Sn, about 0.1 eV per atom too far below white tin, the metal (against the real difference in Mehl et al., arXiv:2010.07168). So a metal's formation energy can be about 0.1 eV too high for each Sn atom, as our fit to measured intermetallics also finds, with a wide scatter. That changes its energy above the hull only where elemental Sn is a competing phase.", "r²SCAN can give a metal moments that are too large, or that the real one lacks, and can choose the wrong order."], "values": {"filled_shells": {"Mn 3d": {"electrons_per_atom": 5.7, "centre_eV": -2.84, "lower_mark_eV": -4.2, "upper_mark_eV": -0.8}, "Zn 3d": {"electrons_per_atom": 10.0, "centre_eV": -7.64, "lower_mark_eV": -7.9, "upper_mark_eV": -7.3}, "Sn 5s": {"electrons_per_atom": 1.6, "centre_eV": -6.97, "lower_mark_eV": -10.2, "upper_mark_eV": -2.1}, "Sn 5p": {"electrons_per_atom": 2.7, "centre_eV": -3.38, "lower_mark_eV": -8.2, "upper_mark_eV": -0.6}}, "states_at_the_fermi_level_per_eV_per_atom": 0.48, "mean_states_per_eV_per_atom_in_ranges_from_the_fermi_level": {"−1.5 to 0 eV": 0.5, "−0.3 to 0 eV": 0.53, "0 to 0.3 eV": 0.41, "0 to 1.5 eV": 0.47}, "shares_at_the_fermi_level_percent": {"Sn 5p": 55, "Mn 3d": 27, "Sn 5s": 8, "the rest": 9}, "states_at_the_fermi_level_per_eV_per_atom_of_its_element": {"Mn 3d": 0.79, "Zn 3d": 0.014, "Sn 5s": 0.059, "Sn 5p": 0.4}}, "structure": {"cell": {"a": 6.902, "c": 11.245}, "sites": [["Mn", "4a", 0, 0, 0.25], ["Zn", "4c", 0, 0, 0], ["Sn", "16l", 0.157, 0.657, 0.1358]], "relaxed_in": "r²SCAN", "starting_structure": "a calculated one from the Alexandria database"}, "ground_state": {"method": "r²SCAN", "program": "our DFT code", "energy_above_hull_meV_per_atom": 138, "magnetic_order": "antiferromagnetic"}, "notes_on_the_results": {"notes": ["Within 1.5 eV of the Fermi level the density of states, per eV and atom and averaged over about 0.1 eV, is highest (0.65) at +1.25 eV. Within 1.5 eV of the Fermi level it is lowest (0.34) at +1.00 eV."]}, "run_times": {"this_property": ["Our DFT code, r²SCAN single point with density of states (12 atoms, 7×7×7 k-mesh, 12×12×12 k-mesh for the density of states, spin-polarised): 2.9 min on 16 vCPUs (Intel Xeon)."]}}